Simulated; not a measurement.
{"formula": "Ta3VB8", "space_group": "P6/mmm", "property": "electric field gradients and quadrupole couplings", "method": {"name": "r²SCAN", "program": "dft", "known_error": "In our tests on 74 crystals, none a known magnet or with a U, 83 quadrupole couplings lay typically 10% from the measured ones, but small ones can be far off, and in four salts with nearly degenerate d orbitals Fe's Mössbauer splittings were mostly 1.6 to 3 times too large."}, "notes": ["The gradients are for atoms at rest. Vzz is the tensor's principal value of largest size. A coupling is the size of eQVzz/h, for the isotope's tabulated quadrupole moment Q (Stone, IAEA, INDC(NDS)-0833, 2021). A site's number counts its element's sites in the structure's order.", "Spin–orbit coupling is left out, which can move the gradients at and beside Ta. In our tests it moved some heavy elements' by next to nothing, and Bi's in Bi₂Se₃ by over half.", "The gradients are those of the magnetic state, whose order, uneven filling of the orbitals or slight distortion can give a site a gradient or an asymmetry that the structure's symmetry forbids. Where it makes a site's atoms differ, the largest is given. An NQR line leaves out the hyperfine field of that order, which would split it."], "caution": "Some of these results are doubtful; see the notes after them.", "values": {"sites": {"Ta1": {"Vzz_1e21_V_per_m2": 10.8, "asymmetry": 0.01, "isotope": "181Ta", "quadrupole_coupling_size_MHz": 825, "highest_NQR_line_MHz": 177}, "Ta2": {"Vzz_1e21_V_per_m2": 10.1, "asymmetry": 0.01, "isotope": "181Ta", "quadrupole_coupling_size_MHz": 772, "highest_NQR_line_MHz": 165}, "V": {"Vzz_1e21_V_per_m2": 1.2, "asymmetry": 0.15, "isotope": "51V", "quadrupole_coupling_size_MHz": 1.51, "highest_NQR_line_MHz": 0.322}, "B1": {"Vzz_1e21_V_per_m2": 0.06, "asymmetry": 0.06, "Vzz_axis": "along c", "isotope": "11B", "quadrupole_coupling_size_MHz": 0.058, "highest_NQR_line_MHz": 0.029}, "B2": {"Vzz_1e21_V_per_m2": 0.13, "asymmetry": 0.0, "Vzz_axis": "along c", "isotope": "11B", "quadrupole_coupling_size_MHz": 0.131, "highest_NQR_line_MHz": 0.065}}}, "structure": {"cell": {"a": 3.068, "c": 12.931}, "sites": [["Ta", "1a", 0, 0, 0], ["Ta", "2e", 0, 0, 0.2572], ["V", "1b", 0, 0, 0.5], ["B", "4h", "1/3", "2/3", 0.1289], ["B", "4h", "1/3", "2/3", 0.385]], "relaxed_in": "r²SCAN", "starting_structure": "a calculated one, made by putting other elements into a structure from the Materials Project or the Crystallography Open Database and relaxing it with the learned potential PET-OMat"}, "ground_state": {"method": "r²SCAN", "program": "dft", "energy_above_hull_meV_per_atom": 54, "magnetic_order": "antiferromagnetic", "kind_of_order_is_decided_in_this_method": false}, "notes_on_the_results": {"notes": ["At B1, a coarser mesh of k-points changes the gradient by 12%.", "By Löwdin's projections, B1's p orbital along the axis of Vzz holds 0.93 electrons, and the two across it 0.86 each on average; B2's p orbital along the axis of Vzz holds 0.92 electrons, and the two across it 0.86 each on average. These counts move charge from anions to cations, so they compare only between sites with like neighbours, and to about 0.03 electron. In our tests an imbalance of under 0.2 electron followed the gradient poorly.", "At Ta1, Ta2 and V, a coarser mesh of k-points may change the gradient by up to a quarter, or by 0.04 × 10²¹ V/m² where it is small.", "The remaining notes are on the crystal's structure and ground state.", "The magnetic order is undecided, since the lowest states are too close to rank with confidence. Only some starts reach its moments, and DFT often gives such a metal moments that the real one lacks, so this one's may not be real."]}, "run_times": {"this_property": ["r²SCAN single point with electric field gradients, 2 runs (24 atoms, spin-polarised): 38 s (420 k-points) and 53 s (936 k-points) on 16 vCPUs (AMD EPYC).", "r²SCAN single point (24 atoms, 512 k-points, spin-polarised): 47 s on 16 vCPUs (AMD EPYC).", "Together these used 37 vCPU-minutes."]}}